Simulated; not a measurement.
{"formula": "HfAuZn2", "space_group": "Cmcm", "property": "Mössbauer parameters", "of": {"nucleus": "197Au"}, "method": {"name": "r²SCAN", "program": "dft", "known_error": "Those of linear gold(I) were 11 to 38% too small, and those of square-planar gold(III) up to 1.9 mm/s off, most of all where the measured one is near zero."}, "notes": ["Spin–orbit coupling is left out, which can move the gradients at and beside Hf and Au. In our tests it moved some heavy elements' by next to nothing, and Bi's in Bi₂Se₃ by over half.", "The line was fitted to shifts from −1.47 to +2.45 mm/s, so one outside that range may be further off."], "structure": {"cell": {"a": 3.11, "b": 19.979, "c": 4.334}, "sites": [["Hf", "4c", 0, 0.0947, 0.25], ["Au", "4c", 0, 0.3425, 0.25], ["Zn", "4c", 0, 0.4716, 0.25], ["Zn", "4c", 0, 0.7313, 0.25]], "relaxed_in": "r²SCAN", "starting_structure": "a calculated one from the Alexandria database"}, "values": {"sites": {"Au": {"isomer_shift_mm_per_s": null, "quadrupole_splitting_mm_per_s": 2.68, "Vzz_1e21_V_per_m2": 25.0, "asymmetry": 0.23, "Vzz_axis": "along a"}}}, "ground_state": {"method": "r²SCAN", "program": "dft", "energy_above_hull_meV_per_atom": 35, "magnetic_order": "none"}, "notes_on_the_results": {"notes": ["The parameters are for atoms at rest. Velocities are for the γ ray of 77.3 keV. The splitting has the sign of eQVzz, for the ground level's tabulated quadrupole moment Q of +547 mb (Stone, IAEA, INDC(NDS)-0833, 2021).", "At Au the isomer shift comes out as +4.27 mm/s.", "By Löwdin's projections in the DFT code, Au's d orbitals hold 9.63 electrons, and dxy + dx²−y² − (dxz + dyz)/2 − dz² is −0.04, with z along the axis of Vzz. These counts move charge from anions to cations, so they compare only between sites with like neighbours, and to about 0.03 electron. A positive imbalance makes Vzz more positive, but uneven p orbitals, which aren't counted, often outweigh it.", "The isomer shift is against a source in Pt, from the density at the nucleus by a straight line that is fitted to the measured shifts of 12 sites. It misses those by nearly a fifth of their range, so the shift isn't given as a value."]}, "run_times": {"this_property": ["r²SCAN single point with electric field gradients (8 atoms, 3,600 k-points): 33 s on 16 vCPUs (Intel Xeon).", "r²SCAN single point with electric field gradients on a coarser k-mesh as a check (8 atoms, 1,440 k-points): 98 s on 4 vCPUs (Intel Xeon).", "r²SCAN single point (8 atoms, 720 k-points): 45 s on 4 vCPUs (Intel Xeon).", "Together these used 18 vCPU-minutes."]}}